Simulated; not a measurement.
{"material": "amorphous Si₃N₄", "defect": "interstitial Au", "method": "These results are calculated by density functional theory, in the hybrid HSE06 unless a key names another functional. The film is modelled by 6 periodic cells, with no surface, which were chosen from 32 for a low energy, a wide gap and few dangling bonds. First learned NEP potentials quenched them from the melt at about 20 K/ps and a chosen density, with springs against gas molecules, and the learned PET-MAD-S 1.6 annealed those. r²SCAN then aged each by keeping whichever of over 100 local disturbances lowered it, and r²SCAN+rVV10 relaxed it to zero stress. Plain r²SCAN then relaxed its atoms once more. Each site is a random hollow of a cell. The film only relaxes about the defect, and isn't melted or annealed with it, so an impurity that was there during growth may be bonded otherwise. The search can move the defect by a bond or more, and to another place at each charge. Our plane-wave PAW DFT code relaxed each charge at fixed volume and spin, first in r²SCAN (500 eV) from distorted starts and from the neighbouring charges' structures, and then in HSE06 (450 eV) from the best of those, and at some sites also from the bond that two holes make in the cell with nothing added, at Γ. Spin–orbit coupling and zero-point motion are left out. Charged cells have Kumagai and Oba's correction, and vertical levels that of Gake et al., both in our own code, with the film's dielectric constants from perturbation theory in r²SCAN, at Γ in one to three of its cells. A carrier that is trapped away from the defect gets a point charge of its own, even in a neutral cell. Where such a neutral has one pair and no spin, the defect's point charge is shifted by the dipole of the ions' moves. With a distant carrier the correction is rough, and can be off by more than the error stated below.", "known_error": "In our tests, mostly on vacancies, H and main-group guests in oxides and nitrides, a site's thermodynamic level in HSE06 moved by 0.05 eV in VASP at the same structures (root mean square), by 0.2 in a cell four times as large, and by 0.2 with 60% more starts, which moved a mean of six sites by 0.1. Most hardly moved, and a few by 1 eV or more. Those starts moved HSE06's vertical levels by 0.4 eV, and formation energies in both HSE06 and r²SCAN by 0.2, apart from two sites in Si₃N₄. Where we compared them, HSE06's gaps of such cells lay from about 1.5 eV under measured ones (SiO₂ and AlN) to about 1 over (Nb₂O₅), so whether a level near an edge is in a real film's gap isn't settled.", "check_against_measurements": "We found no measured level of an identified defect in an amorphous nitride. In HSE06, eleven vertical levels in amorphous oxides were 0.9 eV from measured absorption, photoemission and detrapping energies (root mean square), which misses our bar of 0.6, though an absorption also has the attraction that these leave out. The error in a change was 1.2 eV, against 2.1 for predicting none. HSE06's thermodynamic levels in two silicate glasses failed against redox potentials in melts: under 80% of pairs were in order, and changes were worse than predicting none. A melt compensates each charge and these cells don't, and the errors follow the defect's charge, by about 1 eV for each unit.", "definitions": "A level is the Fermi level at which two relaxed charges are equal in energy, whatever barrier lies between them. A vertical level keeps the atoms of its first charge, and has no attraction between electron and hole. Each method's edges are its own highest filled and lowest empty levels of the same cell with nothing added. They can be tail states, and they and the film's own traps can lie on the miscoordinated atoms that a fast quench leaves. U is the level at which a charge gains an electron less that at which it loses one. It is given only at sites where every carrier is on or beside the defect, and the spin on the Au changes in both steps with no bond between anions made or broken, so its mean needn't be the difference of the mean levels. A carrier counts as spread if under about half of it lies in a sphere of 15 atoms' volume. So small a cell can't hold a shallow, hydrogen-like state. A state with no unpaired electron is spin-restricted. Each method has its own state of each charge, which is the lowest that it found before any correction, except that one with a spread carrier has to be 0.7 eV lower to count, and one with a carrier trapped elsewhere 0.5 eV. Charges that weren't tried can be lower, as the film itself can trap further carriers. A bond is any contact within 0.45 Å of the covalent radii's sum that no third atom bridges at over 80°. But two cations, or two anions, that have two N or O neighbours in common count as bonded only if they share a filled orbital near the gap. Formation energies have the Fermi level at the method's own valence edge, and exchange atoms with fcc Au. They leave out what the glass itself gained, where undoing the defect shows a gain. If the Au held all the change, its formal valence would be the charge.", "charges_tried": ["+3", "+2", "+1", "0", "−1"], "sites": 6, "levels": [{"charges": "+3/+2", "above_valence_edge_in_hse06_ev": null, "below_conduction_edge_in_hse06_ev": null, "above_valence_edge_by_site_in_hse06_ev": [null, 0.12, -0.05, -0.24, -0.87, -0.62], "above_valence_edge_where_all_carriers_are_on_or_beside_the_defect_in_hse06_ev": {"mean": -0.46, "standard_deviation": 0.51, "sites": 3}, "above_valence_edge_in_r2scan_ev": null, "notes_on_hse06": ["At 4 of the 6 sites it lies below the valence edge, so charge +3 is at best metastable.", "At 2 of the 6 sites a carrier lies mainly on the film's atoms beyond the defect's first neighbours at charge +3, in a trap that the film has anyway or that the defect made.", "At 1 of the 6 sites there is no value, as our model of point charges can't reliably place the carriers of charge +3."]}, {"charges": "+2/+1", "above_valence_edge_in_hse06_ev": {"mean": 0.04, "standard_deviation": 0.19, "sites": 6}, "below_conduction_edge_in_hse06_ev": {"mean": 4.17, "standard_deviation": 0.2, "sites": 6}, "above_valence_edge_by_site_in_hse06_ev": [0.11, 0.14, -0.18, 0.23, 0.14, -0.21], "above_valence_edge_where_all_carriers_are_on_or_beside_the_defect_in_hse06_ev": {"mean": 0.03, "standard_deviation": 0.2, "sites": 5}, "above_valence_edge_in_r2scan_ev": {"mean": -0.47, "standard_deviation": 0.13, "sites": 6}, "notes_on_hse06": ["At 2 of the 6 sites it lies below the valence edge, so charge +2 is at best metastable.", "At 1 of the 6 sites a carrier lies mainly on the film's atoms beyond the defect's first neighbours at charge +2, in a trap that the film has anyway or that the defect made."]}, {"charges": "+1/0", "above_valence_edge_in_hse06_ev": {"mean": 2.54, "standard_deviation": 0.37, "sites": 6}, "below_conduction_edge_in_hse06_ev": {"mean": 1.67, "standard_deviation": 0.33, "sites": 6}, "above_valence_edge_by_site_in_hse06_ev": [2.98, 2.77, 2.59, 2.03, 2.15, 2.72], "above_valence_edge_where_all_carriers_are_on_or_beside_the_defect_in_hse06_ev": {"mean": 2.45, "standard_deviation": 0.34, "sites": 5}, "above_valence_edge_in_r2scan_ev": {"mean": 1.84, "standard_deviation": 0.53, "sites": 6}, "notes_on_hse06": ["At 1 of the 6 sites a carrier lies mainly on the film's atoms beyond the defect's first neighbours at charge 0, in a trap that the film has anyway or that the defect made."]}, {"charges": "0/−1", "above_valence_edge_in_hse06_ev": {"mean": 2.1, "standard_deviation": 0.62, "sites": 6}, "below_conduction_edge_in_hse06_ev": {"mean": 2.11, "standard_deviation": 0.61, "sites": 6}, "above_valence_edge_by_site_in_hse06_ev": [2.76, 2.12, 2.23, 2.03, 0.95, 2.5], "above_valence_edge_where_all_carriers_are_on_or_beside_the_defect_in_hse06_ev": {"mean": 1.97, "standard_deviation": 0.6, "sites": 5}, "above_valence_edge_in_r2scan_ev": {"mean": 1.38, "standard_deviation": 0.53, "sites": 6}, "notes_on_hse06": ["At 1 of the 6 sites a carrier lies mainly on the film's atoms beyond the defect's first neighbours at charge 0, in a trap that the film has anyway or that the defect made."]}, {"charges": "+3/+1", "above_valence_edge_in_hse06_ev": null, "below_conduction_edge_in_hse06_ev": null, "above_valence_edge_by_site_in_hse06_ev": [null, 0.13, -0.11, 0.0, -0.37, -0.41], "above_valence_edge_where_all_carriers_are_on_or_beside_the_defect_in_hse06_ev": {"mean": -0.22, "standard_deviation": 0.3, "sites": 3}, "above_valence_edge_in_r2scan_ev": null, "notes_on_hse06": ["At 4 of the 6 sites it lies below the valence edge, so charge +3 is at best metastable.", "At 2 of the 6 sites a carrier lies mainly on the film's atoms beyond the defect's first neighbours at charge +3, in a trap that the film has anyway or that the defect made.", "At 1 of the 6 sites there is no value, as our model of point charges can't reliably place the carriers of charge +3."]}, {"charges": "+1/−1", "above_valence_edge_in_hse06_ev": {"mean": 2.32, "standard_deviation": 0.47, "sites": 6}, "below_conduction_edge_in_hse06_ev": {"mean": 1.89, "standard_deviation": 0.44, "sites": 6}, "above_valence_edge_by_site_in_hse06_ev": [2.87, 2.45, 2.41, 2.03, 1.55, 2.61], "above_valence_edge_in_r2scan_ev": {"mean": 1.61, "standard_deviation": 0.48, "sites": 6}}], "vertical_levels": [{"from_charge": "+3", "to_charge": "+2", "above_valence_edge_in_hse06_ev": {"mean": 0.44, "standard_deviation": 0.61, "sites": 3}, "below_conduction_edge_in_hse06_ev": {"mean": 3.72, "standard_deviation": 0.4, "sites": 3}, "above_valence_edge_by_site_in_hse06_ev": [null, 1.13, null, null, -0.05, 0.24], "notes_on_hse06": ["At 3 of the 6 sites there is no value, as a carrier lay away from the defect, the orbital nearest the gap wasn't the defect's, the changed state wasn't found on it, a calculation failed, or a relaxed state is in doubt. Any mean leaves such sites out.", "At 1 of the 6 sites it lies within the valence band."]}, {"from_charge": "+2", "to_charge": "+3", "above_valence_edge_in_hse06_ev": {"mean": -0.79, "sites": 1}, "below_conduction_edge_in_hse06_ev": {"mean": 5.27, "sites": 1}, "above_valence_edge_by_site_in_hse06_ev": [null, -0.79, null, null, null, null], "notes_on_hse06": ["At 5 of the 6 sites there is no value, as a carrier lay away from the defect, the orbital nearest the gap wasn't the defect's, the changed state wasn't found on it, a calculation failed, or a relaxed state is in doubt. Any mean leaves such sites out.", "At 1 of the 6 sites it lies within the valence band."]}, {"from_charge": "+2", "to_charge": "+1", "above_valence_edge_in_hse06_ev": {"mean": 0.93, "standard_deviation": 0.43, "sites": 5}, "below_conduction_edge_in_hse06_ev": {"mean": 3.23, "standard_deviation": 0.31, "sites": 5}, "above_valence_edge_by_site_in_hse06_ev": [null, 1.59, 0.44, 1.01, 0.89, 0.71], "notes_on_hse06": ["At 1 of the 6 sites there is no value, as a carrier lay away from the defect, the orbital nearest the gap wasn't the defect's, the changed state wasn't found on it, or a calculation failed. Any mean leaves such sites out."]}, {"from_charge": "+1", "to_charge": "+2", "above_valence_edge_in_hse06_ev": {"mean": -0.58, "sites": 1}, "below_conduction_edge_in_hse06_ev": {"mean": 4.69, "sites": 1}, "above_valence_edge_by_site_in_hse06_ev": [null, null, null, null, -0.58, null], "notes_on_hse06": ["At 5 of the 6 sites there is no value, as a carrier lay away from the defect, the orbital nearest the gap wasn't the defect's, the changed state wasn't found on it, or a calculation failed. Any mean leaves such sites out.", "At 1 of the 6 sites it lies within the valence band."]}, {"from_charge": "+1", "to_charge": "0", "above_valence_edge_in_hse06_ev": {"mean": 3.18, "sites": 1}, "below_conduction_edge_in_hse06_ev": {"mean": 0.96, "sites": 1}, "above_valence_edge_by_site_in_hse06_ev": [null, null, null, 3.18, null, null], "notes_on_hse06": ["At 5 of the 6 sites there is no value, as a carrier lay away from the defect, the orbital nearest the gap wasn't the defect's, the changed state wasn't found on it, or a calculation failed. Any mean leaves such sites out."]}, {"from_charge": "0", "to_charge": "+1", "above_valence_edge_in_hse06_ev": {"mean": 0.78, "standard_deviation": 0.64, "sites": 5}, "below_conduction_edge_in_hse06_ev": {"mean": 3.38, "standard_deviation": 0.69, "sites": 5}, "above_valence_edge_by_site_in_hse06_ev": [null, 0.94, 0.97, 0.69, -0.22, 1.52], "notes_on_hse06": ["At 1 of the 6 sites there is no value, as a carrier lay away from the defect, the orbital nearest the gap wasn't the defect's, the changed state wasn't found on it, or a calculation failed. Any mean leaves such sites out.", "At 1 of the 6 sites it lies within the valence band."]}, {"from_charge": "0", "to_charge": "−1", "above_valence_edge_in_hse06_ev": {"mean": 2.88, "standard_deviation": 0.65, "sites": 5}, "below_conduction_edge_in_hse06_ev": {"mean": 1.28, "standard_deviation": 0.7, "sites": 5}, "above_valence_edge_by_site_in_hse06_ev": [null, 2.96, 3.14, 3.01, 1.78, 3.51], "notes_on_hse06": ["At 1 of the 6 sites there is no value, as a carrier lay away from the defect, the orbital nearest the gap wasn't the defect's, the changed state wasn't found on it, or a calculation failed. Any mean leaves such sites out."]}, {"from_charge": "−1", "to_charge": "0", "above_valence_edge_in_hse06_ev": {"mean": 1.12, "standard_deviation": 0.45, "sites": 6}, "below_conduction_edge_in_hse06_ev": {"mean": 3.09, "standard_deviation": 0.49, "sites": 6}, "above_valence_edge_by_site_in_hse06_ev": [1.07, 1.33, 1.42, 1.2, 0.24, 1.45]}], "u_by_charge_in_hse06_ev": {"+2": {"mean": 0.48, "standard_deviation": 0.5, "sites": 3}, "+1": {"mean": 2.43, "standard_deviation": 0.49, "sites": 5}, "0": {"mean": -0.49, "standard_deviation": 0.46, "sites": 5}}, "states_in_hse06": [{"charge": "+3", "sites_by_where_its_carriers_lie": {"some trapped elsewhere in the film": 3, "on or beside the defect": 3}, "sites_where_it_is_the_lowest_of_the_charges_tried_somewhere_in_the_gap": 1, "sites_where_the_lowest_charge_is_unknown_as_one_has_no_energy": 1, "sites_by_unpaired_electrons": {"0": 5, "2": 1}, "sites_by_element_with_most_spin": {"N": 1}, "sites_with_a_new_bond_between_anions": {"N–N": 2}, "the_guests_spin_and_bonds_are_of": "the 3 of these sites with no carrier elsewhere", "bonds_of_the_added_Au": {"N": {"mean_number": 3.7, "mean_length_angstrom": 2.1}}, "formation_energy_in_r2scan_ev": null}, {"charge": "+2", "sites_by_where_its_carriers_lie": {"on or beside the defect": 5, "some trapped elsewhere in the film": 1}, "sites_where_it_is_the_lowest_of_the_charges_tried_somewhere_in_the_gap": 3, "sites_where_the_lowest_charge_is_unknown_as_one_has_no_energy": 1, "sites_by_unpaired_electrons": {"1": 6}, "sites_by_element_with_most_spin": {"N": 3, "Au": 3}, "the_guests_spin_and_bonds_are_of": "the 5 of these sites with no carrier elsewhere", "spin_on_the_added_Au_where_the_state_has_unpaired_electrons": {"mean": 0.34, "standard_deviation": 0.08, "sites": 5}, "bonds_of_the_added_Au": {"N": {"mean_number": 3.2, "mean_length_angstrom": 2.19}}, "formation_energy_in_r2scan_ev": {"mean": 1.59, "standard_deviation": 0.78, "sites": 6}}, {"charge": "+1", "sites_by_where_its_carriers_lie": {"on or beside the defect": 6}, "sites_where_it_is_the_lowest_of_the_charges_tried_somewhere_in_the_gap": 5, "sites_where_the_lowest_charge_is_unknown_as_one_has_no_energy": 1, "sites_by_unpaired_electrons": {"0": 6}, "bonds_of_the_added_Au": {"N": {"mean_number": 2.5, "mean_length_angstrom": 2.17}, "Si": {"mean_number": 0.5, "mean_length_angstrom": 2.38}}, "formation_energy_in_r2scan_ev": {"mean": 1.12, "standard_deviation": 0.76, "sites": 6}}, {"charge": "0", "sites_by_where_its_carriers_lie": {"on or beside the defect": 5, "some trapped elsewhere in the film": 1}, "sites_where_it_is_the_lowest_of_the_charges_tried_somewhere_in_the_gap": 0, "sites_where_the_lowest_charge_is_unknown_as_one_has_no_energy": 1, "sites_by_unpaired_electrons": {"1": 6}, "sites_by_element_with_most_spin": {"Au": 5, "Si": 1}, "the_guests_spin_and_bonds_are_of": "the 5 of these sites with no carrier elsewhere", "spin_on_the_added_Au_where_the_state_has_unpaired_electrons": {"mean": 0.32, "standard_deviation": 0.06, "sites": 5}, "bonds_of_the_added_Au": {"N": {"mean_number": 2.2, "mean_length_angstrom": 2.29}, "Si": {"mean_number": 1.4, "mean_length_angstrom": 2.37}}, "formation_energy_in_r2scan_ev": {"mean": 2.96, "standard_deviation": 1.1, "sites": 6}}, {"charge": "−1", "sites_by_where_its_carriers_lie": {"on or beside the defect": 6}, "sites_where_it_is_the_lowest_of_the_charges_tried_somewhere_in_the_gap": 5, "sites_where_the_lowest_charge_is_unknown_as_one_has_no_energy": 1, "sites_by_unpaired_electrons": {"0": 6}, "bonds_of_the_added_Au": {"N": {"mean_number": 1.7, "mean_length_angstrom": 2.34}, "Si": {"mean_number": 1.5, "mean_length_angstrom": 2.32}}, "formation_energy_in_r2scan_ev": {"mean": 4.34, "standard_deviation": 1.42, "sites": 6}}], "film": {"cells": 6, "atoms_in_a_cell": {"N": 64, "Si": 48}, "atoms_of_all_its_cells_by_number_of_bonds_in_r2scan": {"N": {"2": 9, "3": 355, "4": 20}, "Si": {"4": 277, "5": 11}}, "density_in_r2scan_rvv10_g_per_cm3": 3.07, "static_dielectric_constant_in_r2scan": 8.51, "electronic_dielectric_constant_in_r2scan": 4.21, "gap_in_hse06_ev": 4.21, "gap_in_r2scan_ev": 3.29, "cells_found_to_trap_one_hole_stably_with_nothing_added_in_hse06": "6 of 6", "level_of_that_hole_above_valence_edge_in_hse06_ev": {"mean": 0.37, "standard_deviation": 0.08, "sites": 6}, "cells_found_to_trap_one_electron_stably_with_nothing_added_in_hse06": "6 of 6", "level_of_that_electron_above_valence_edge_in_hse06_ev": {"mean": 3.05, "standard_deviation": 0.23, "sites": 6}}, "run_times": ["a batch of r²SCAN relaxations in our DFT code, 154 runs (112 to 113 atoms): 10 to 589 s each on 16 vCPUs (AMD EPYC, Intel Xeon).", "a batch of HSE06 relaxations in our DFT code, 45 runs (112 to 113 atoms): 22 to 358 s each on 16 vCPUs (AMD EPYC, Intel Xeon).", "a batch of HSE06 single points in our DFT code, 6 runs (113 atoms): 58 to 222 s each on 16 vCPUs (AMD EPYC).", "a further HSE06 relaxation in our DFT code, 7 runs (113 atoms): 28 to 143 s each on 16 vCPUs (Intel Xeon).", "a further r²SCAN relaxation in our DFT code, 3 runs (113 atoms): 9 to 26 s each on 16 vCPUs (Intel Xeon)."]}